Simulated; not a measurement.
{"formula": "NaSn2F5", "space_group": "P4_2/nbc", "property": "spin–orbit splittings at the band edges", "method": {"name": "r²SCAN with spin–orbit coupling", "program": "dft", "known_error": "In our tests on 11 semiconductors with no atom heavier than tellurium, r²SCAN's split-off energies were typically 5% under the measured ones (in Carrier and Wei, arXiv:cond-mat/0403409), while its gaps are usually too narrow, and its spin splittings have had only one test against measurement (Sakano et al., arXiv:1205.3005)."}, "notes": ["The bands, and so the gap, were made self-consistent with spin–orbit coupling, with no atom moved.", "The crystal has an inversion, which with time reversal keeps every level twofold, so no band's spins are split.", "The remaining notes are on the crystal's structure and ground state.", "The gap of a halide in r²SCAN is typically 25 to 35% too narrow, by our tests."], "values": {"r²SCAN_gap_without_the_coupling_eV": 3.85, "r²SCAN_gap_with_the_coupling_eV": 3.83, "valence_top_at": "Γ", "conduction_bottom_at": "Γ", "valence_spin_splitting_meV": 0, "valence_spin_splitting_coefficient_α_eV_Å": 0, "conduction_spin_splitting_meV": 0, "conduction_spin_splitting_coefficient_α_eV_Å": 0}, "structure": {"origin_choice": 2, "cell": {"a": 9.021, "c": 13.536}, "sites": [["Na", "4a", 0.25, 0.25, 0], ["Na", "4c", 0.25, 0.25, 0.25], ["Sn", "16k", 0.0698, 0.5855, 0.1181], ["F", "8j", 0.5589, 0.5589, 0.25], ["F", "16k", 0.0376, 0.1179, 0.9507], ["F", "16k", 0.0988, 0.1569, 0.3636]], "relaxed_in": "r²SCAN", "starting_structure": "a measured one from the Crystallography Open Database"}, "ground_state": {"method": "r²SCAN", "program": "dft", "energy_above_hull_meV_per_atom": 0, "magnetic_order": "none"}, "notes_on_the_results": {"notes": ["Without the coupling, neither edge is a threefold level that lies clear of the other bands, so no split-off energy is given."]}, "run_times": {"this_property": ["r²SCAN+SOC single point with band energies (64 atoms, 8 k-points, with a search for the band edges over many further k-points): 48 s on 16 vCPUs (AMD EPYC)."]}}